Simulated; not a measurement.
{"formula": "Sc6ZnIn", "space_group": "P4/mmm", "property": "optical response and colour of a metal", "method": {"name": "r²SCAN", "program": "dft", "known_error": "In our tests on 21 metals, its reflectance near 633 nm missed the measured one by 4 percentage points in the median, but by 19 to 28 in copper, TiN and AuAl₂, and in an earlier test by 38 in VN."}, "notes": ["The spectrum is that of independent particles, without local fields or spin–orbit coupling. The free electrons' damping isn't calculated, but taken as 0.1 eV. The transitions between bands are smeared by 0.1 eV, and their lifetimes, which would smooth peaks and dips, are left out.", "A reflectance is a flat surface's at normal incidence, and the colour is that of its mirror reflection in daylight. They and ε are means over polarisations. The film is free-standing and has that mean ε, and the sunlight is AM1.5G. The sphere is far smaller than the wavelength, and a value for a range is a mean over photon energy.", "These are the figures of the magnetic order that is given, and can change much with that order. The plasma energy and colour can be far off if the moments are false.", "The lowest plasmon is taken as the first energy at which ε₁ rises through zero with an ε₂ under 2, or under 5 if that zero is sharp. The strongest peak of energy loss can lie far higher. Over 8 eV ε₁ often grazes zero, so the plasmon can be many eV wide, and another zero could have counted. Its energy hasn't been tested against measurement.", "The remaining notes are on the crystal's structure and ground state.", "r²SCAN can give a metal moments that are too large, or that the real one lacks, and can choose the wrong order."], "caution": "The crystal's structure or ground state is in some doubt; see the notes after the results.", "values": {"unscreened_plasma_energy_of_free_electrons_eV": 2.48, "least_unscreened_plasma_energy_over_polarisations_eV": 2.33, "polarisation_of_plasmon_and_onset": "none, as they are those of the mean ε", "lowest_plasmon_eV": 12.97, "interband_onset_eV": null, "reflectance_percent": {"450 nm": 39, "550 nm": 53, "633 nm": 59, "650 nm": 60}, "permittivity_at_633_nm": {"ε1": -6.6, "ε2": 14}, "interband_ε2": {"0.5 eV": 46, "0.75 eV": 40, "1 eV": 36, "1.25 eV": 35, "1.5 eV": 27, "2 eV": 13, "3 eV": 8.6, "5 eV": 5.9}, "plasmonic_quality_−ε1/ε2_at_633_nm": 0.49, "colour_CIELAB": {"L*": 77, "a*": 2, "b*": 15, "C*": 15}, "sunlight_absorbed_by_an_opaque_piece_percent": 43, "daylight_through_a_10_nm_film_percent": 39, "width_of_hyperbolic_range_eV": 0.0, "absorption_of_a_small_sphere_in_water_um2_per_um3": {"400 to 700 nm": 25, "700 to 1350 nm": 5.1}, "mean_interband_ε2_from_800_to_2500_nm": 36}, "structure": {"cell": {"a": 4.471, "c": 8.875}, "sites": [["Sc", "1a", 0, 0, 0], ["Sc", "1b", 0, 0, 0.5], ["Sc", "4i", 0, 0.5, 0.2419], ["Zn", "1c", 0.5, 0.5, 0], ["In", "1d", 0.5, 0.5, 0.5]], "relaxed_in": "r²SCAN", "starting_structure": "a calculated one from the Alexandria database"}, "ground_state": {"method": "r²SCAN", "program": "dft", "energy_above_hull_meV_per_atom": 69, "magnetic_order": "ferromagnetic", "kind_of_order_is_decided_in_this_method": false}, "notes_on_the_results": {"notes": ["The free electrons' plasma energy is 2.48 eV (2.6 across c and 2.3 along c). The mean ε₁ first rises through zero at 0.59 eV, but with an ε₂ of 45 that is too damped to count as a plasmon. The lowest zero that is sharp, or has little loss, is the plasmon at 12.97 eV.", "Up to 8 eV, the mean ε₂ of the transitions between bands has local peaks of 11 at 3.5 eV and 8.9 at 6.0 eV. It is already over 1 at 0.3 eV, the lowest energy that is looked at, so no onset is given. A clear window, in which it stays under 1 just above the plasmon, is looked for only where the plasmon lies under 5 eV.", "At 633 nm, depending on the polarisation, it reflects 60% across c and 57% along c, a contrast of 3 points.", "Between 0.5 and 5 eV, a small sphere of it in water absorbs with its most prominent peak at 4.20 eV, where its cross-section for each volume is 73 μm² per μm³ and ε is −1.5 + 5.2i for the polarisation that absorbs most. The sphere's plasmon needs ε₁ near −3.5 and a small ε₂.", "From 5.59 eV to 5.76 eV, ε₁ is negative for one polarisation and positive for another. But to count as hyperbolic it has to be larger in size than ε₂ in both, and no such range is 0.05 eV wide. Within that stretch it comes nearest at 5.66 eV, where ε is −0.33 + 8.1i across c and 0.37 + 8.4i along c.", "The remaining notes are on the crystal's structure and ground state.", "The magnetic order is undecided, since the lowest states are too close to rank with confidence."]}, "run_times": {"this_property": ["r²SCAN single point with independent-particle optics (8 atoms, 486 k-points, 130 bands, k·p interpolation between the k-points, spin-polarised): 3.0 min on 4 vCPUs (AMD EPYC)."]}}